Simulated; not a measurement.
{"material": "amorphous Si₆₇H₃₃ at 2.074 g/cm³", "nominal_atomic_percent": {"H": 33.0, "Si": 67.0}, "how_its_cells_were_made": "Learned potentials (NEPs) cooled 6 melts of about 129 atoms (starting temperature 1900 to 2200 K) at 4.5 to 290 K/ps, at the stated density. Of several coolings of each, the amorphous one of lowest energy was annealed by the learned potential PET-MAD. The amorphous ones were 6 from NEP89. VASP, in r²SCAN+rVV10 without spin, then relaxed each glass's atoms at 0 K. Springs hindered gas molecules from forming while it was hot. The density is an input. So fast a quench leaves far more dangling bonds than a real film has, and the composition may really crystallise or unmix.", "cell": "Number 5 of 6. One cell's values scatter about the glass's.", "atoms_in_the_cell": {"H": 44, "Si": 88}, "structure": {"method": "A learned potential's quench, last relaxed in r²SCAN+rVV10 by our DFT code.", "cubic_cell_side_angstrom": 12.629, "positions_angstrom": {"H": [[9.17, 7.48, 9.9], [9.22, 3.79, 5.52], [6.65, 3.83, 4.9], [11.73, 8.63, 6.67], [5.83, 0.71, 5.86], [7.25, 8.33, 9.04], [5.81, 3.38, 7.07], [7.8, 11.34, 12.51], [7.92, 0.79, 11.92], [5.91, 6.83, 3.91], [2.23, 2.49, 7.0], [10.33, 6.56, 4.22], [6.13, 3.34, 2.89], [9.79, 2.83, 8.02], [4.28, 2.52, 5.81], [8.65, 5.86, 5.8], [3.9, 0.46, 2.6], [8.06, 11.56, 6.11], [10.15, 11.13, 6.64], [9.57, 8.1, 7.67], [2.31, 7.37, 2.52], [7.54, 1.74, 3.61], [10.85, 6.69, 6.67], [9.05, 9.39, 5.75], [9.28, 0.39, 5.72], [2.51, 5.81, 0.7], [8.34, 7.9, 4.48], [6.13, 4.42, 9.06], [5.82, 7.18, 1.55], [6.42, 12.39, 3.38], [5.17, 1.5, 1.74], [6.18, 11.82, 7.47], [2.31, 11.42, 1.52], [3.91, 2.8, 2.35], [10.86, 8.85, 4.36], [4.47, 8.39, 2.87], [4.74, 5.07, 2.21], [10.68, 5.6, 9.42], [7.77, 9.84, 7.77], [8.53, 4.81, 8.17], [9.47, 9.43, 3.21], [7.27, 10.09, 10.54], [9.24, 0.6, 7.91], [6.92, 7.43, 6.27]], "Si": [[0.69, 7.1, 4.57], [9.71, 4.5, 12.43], [3.57, 4.14, 2.9], [8.14, 5.57, 2.53], [3.43, 6.0, 10.96], [8.14, 1.55, 2.25], [1.9, 7.48, 11.94], [12.21, 3.92, 6.46], [5.8, 4.4, 5.98], [10.73, 11.3, 11.61], [9.9, 10.66, 9.58], [10.04, 8.37, 9.05], [5.17, 7.46, 11.05], [5.93, 9.8, 5.14], [6.58, 10.92, 3.19], [1.41, 0.11, 8.92], [2.95, 5.46, 8.72], [1.53, 8.72, 8.49], [9.2, 6.62, 0.74], [4.38, 1.05, 5.78], [7.42, 5.2, 9.1], [4.07, 10.56, 6.31], [0.02, 9.72, 7.12], [12.1, 2.66, 10.32], [0.57, 10.77, 5.14], [10.5, 3.18, 5.06], [6.4, 12.46, 8.79], [8.91, 10.4, 0.2], [12.17, 0.63, 7.66], [3.67, 3.26, 9.25], [1.69, 2.2, 9.93], [11.24, 3.86, 3.02], [8.1, 3.77, 10.95], [11.26, 2.71, 8.2], [5.49, 12.0, 12.43], [6.34, 6.34, 7.11], [2.09, 9.39, 10.64], [2.73, 10.74, 4.41], [12.47, 0.3, 5.39], [3.75, 8.97, 7.9], [3.26, 0.32, 3.93], [12.49, 9.23, 1.6], [5.25, 10.32, 1.38], [7.31, 7.33, 10.14], [8.63, 0.05, 9.15], [12.24, 6.21, 6.43], [8.8, 1.53, 10.96], [12.0, 4.27, 11.95], [3.56, 0.21, 11.46], [11.61, 0.46, 1.25], [3.07, 10.27, 2.13], [3.39, 12.5, 7.55], [4.36, 9.4, 10.09], [8.86, 6.52, 4.5], [0.04, 2.12, 2.43], [2.02, 8.36, 1.45], [12.54, 5.83, 2.71], [1.58, 11.58, 11.07], [4.47, 1.0, 9.29], [1.81, 4.97, 1.69], [8.06, 8.28, 12.22], [12.25, 9.11, 3.92], [6.25, 3.47, 12.38], [1.37, 1.6, 4.23], [4.9, 7.89, 4.21], [11.41, 7.23, 1.14], [3.58, 4.63, 5.14], [5.9, 8.24, 0.5], [12.41, 6.56, 11.8], [9.81, 0.01, 2.65], [11.11, 11.26, 7.77], [8.8, 10.56, 2.52], [10.31, 0.87, 4.77], [10.94, 1.04, 11.68], [2.63, 2.21, 12.08], [1.74, 3.26, 5.81], [4.15, 3.85, 11.48], [6.29, 1.34, 0.77], [7.88, 10.1, 6.32], [4.11, 6.84, 7.28], [9.26, 3.59, 1.86], [0.95, 3.16, 0.66], [6.27, 4.44, 1.9], [0.01, 11.2, 0.25], [0.86, 6.49, 8.34], [11.62, 6.75, 9.66], [3.02, 6.89, 5.18], [6.04, 10.93, 10.47]]}}, "density": {"method": "It's an input.", "g_per_cm3": 2.07}, "pressure": {"method": "The static pressure at that density, in r²SCAN+rVV10 by our DFT code.", "known_error": "It was within 1.5 GPa of VASP's in 19 films. It depends on the quench, and isn't a prediction of a deposited film's stress.", "gpa": 4.2}, "thermal_conductivity": {"method": "Calculated by the harmonic theory of Allen and Feldman, in r²SCAN+rVV10 without spin, by our plane-wave PAW DFT code. That relaxed the cell's atoms again at its volume, to 0.003 eV/Å, and found its force constants by perturbation theory, at 500 eV and the k-point (¼, ¼, ¼). They were interpolated to 4×4×4 wavevectors, with the long-ranged forces of the Born charges. A mode's diffusivity sums its couplings to the others by the heat flux, and we gave that sum's delta function a Gaussian's standard deviation of 1.1 meV, which is four spacings of the lower half of the modes. The modes have Bose–Einstein statistics, and the structure is frozen at every temperature. Anharmonicity, the long free paths of sound waves, any electrons' heat and a film's interfaces are left out.", "known_error": "It failed its check, and can read far too low. For 17 films of silicon nitride, silicon and carbon at room temperature, it gave a median 0.7 of the measured value, and 0.4 to 1.0 for eight in ten. It told them apart no better than one constant does. Hydrogenated silicon came out at a third of the measured value, and a bulk diamond-like carbon at under a tenth. Three carbon films read 0.8 to 1.5 at room temperature, and 0.4 to 0.9 at 100 K.", "cautions": ["Some of these results are doubtful; see the notes after them."], "at_300_k_w_per_m_k": 0.577, "along_x_y_and_z_at_300_k_w_per_m_k": [0.54, 0.622, 0.569], "by_temperature_w_per_m_k": {"100 K": 0.349, "150 K": 0.449, "200 K": 0.511, "250 K": 0.55, "300 K": 0.577, "400 K": 0.608, "500 K": 0.625, "600 K": 0.634}, "notes_on_the_results": {"cautions": ["In this cell, halving or doubling the Gaussian changes the value at 100 K by 10%."]}}, "dielectric_response": {"method": "Perturbation theory in r²SCAN+rVV10 by our DFT code, on a shifted 2×2×2 mesh, with the ions' part from the harmonic modes at Γ. One soft mode can dominate that part in a cell.", "known_error": "These weren't checked against measurements, and defect levels in a quenched cell's gap can inflate them. In 16 cells the electronic constant was a median 7% above that of a method in VASP, and the static one 11%.", "electronic_dielectric_constant": 11.0, "static_dielectric_constant": 12.7, "mean_born_charges_e": {"H": -0.62, "Si": 0.31}}, "run_times": ["r²SCAN+rVV10 relaxation, perturbation theory with a field and Allen–Feldman sums in our DFT code (132 atoms): 1,935 s on 16 vCPUs (AMD EPYC)."]}